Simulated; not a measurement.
{"formula": "CrAu8Zn2", "space_group": "C2/m", "property": "magnetocrystalline anisotropy and orbital moments", "method": {"name": "r²SCAN with spin–orbit coupling, in the projected form, by second variation, summed by tetrahedra", "program": "dft", "known_error": "On 20 ferromagnetic metals in our tests, given their measured structures and orders, it had the measured easy direction for 16 and the anisotropy constant within a factor of two for 10, but another order can reverse its sign. r²SCAN has no unique form for spins that can tilt. On 60 random magnets with small cells, in the DFT code but with smearing, older PAW data and coarser k-meshes, the spin–orbit part in its multicollinear form, which we trust less, differed from the projected form's by a median of 21%, and had the other sign for 6. In the projected form, second variation came within 10% of self-consistent runs for 56 of the 58 of those that had both."}, "notes": ["These values belong to the calculated collinear order, which may well not be the real one, and another order would have others.", "The anisotropy field is 2K/M, the magnetic hardness is √(K/μ₀M²), and the bound on the energy product is for a coercivity as large as that field.", "With so heavy an element, second variation can be a third off a self-consistent result.", "The anisotropy is for 0 K, and includes the dipolar energy. We haven't tested the orbital moments against measurements.", "An element's sites are numbered as they come in the structure.", "The remaining notes are on the crystal's structure and ground state.", "r²SCAN puts the magnetic metals Cr, Fe and Co too low in energy beside many of their compounds, so one that has been made can seem unstable, most of all where that element is among its competing phases.", "r²SCAN can give a metal moments that are too large, or that the real one lacks, and can choose the wrong order."], "caution": "The crystal's structure or ground state is in some doubt; see the notes after the results.", "structure": {"cell": {"a": 14.447, "b": 4.075, "c": 6.597, "beta": 108.91}, "sites": [["Cr", "2a", 0, 0, 0], ["Au", "4i", 0.1033, 0, 0.4593], ["Au", "4i", 0.178, 0, 0.9196], ["Au", "4i", 0.354, 0, 0.7947], ["Au", "4i", 0.4584, 0, 0.2691], ["Zn", "4i", 0.2794, 0, 0.3469]], "relaxed_in": "r²SCAN", "starting_structure": "a calculated one from the Alexandria database"}, "values": {"anisotropy_constant_MJ_per_m3": 0.12, "anisotropy_energy_meV_per_magnetic_atom": 0.13, "easy_axis": "[3 0 −4]", "hard_axis": "[0.36 0 1]", "direction_is_clear_of_the_k_point_error": true, "anisotropy_field_T": 1.1, "magnetic_hardness_parameter": 1.49, "bound_on_the_energy_product_kJ_per_m3": 13, "spin_magnetisation_T": 0.26, "orbital_moments_μB": {"spins along [3 0 −4]": {"Cr": -0.024, "Au2": 0.004, "Au3": 0.001, "Au4": 0.005}, "spins along b": {"Cr": -0.026, "Au2": 0.0, "Au3": 0.003, "Au4": 0.005}}}, "ground_state": {"method": "r²SCAN", "program": "dft", "energy_above_hull_meV_per_atom": 14, "magnetic_order": "ferromagnetic", "kind_of_order_is_decided_in_this_method": false}, "notes_on_the_results": {"notes": ["Spin–orbit coupling is added to the collinear state by second variation. In r²SCAN the spin moments within atomic spheres are Cr 3.76 μB.", "The easiest direction is [3 0 −4]. Spins along b cost 0.135 meV per magnetic atom more, and along [0.36 0 1], the hardest, 0.343. The barrier between the first two is K = 0.117 MJ/m³, to within about 0.030 from the k-points and how they are summed.", "In meV per magnetic atom, the energy along b less that along [3 0 −4] is made of +0.194 from spin–orbit coupling in second variation with smearing, −0.029 from removing the smearing and −0.030 from the dipolar fields between the atoms (without a sample's shape). Half the change in each element's spin–orbit energy is Cr −0.122, Au +0.244, Zn −0.018. That splits what two elements cause together equally between them, and would add up to the first part if second order were exact. Here the shares add up to +0.104, which is far from it, so they are at best a rough guide to which element causes the anisotropy.", "Orbital moments are means over a site's atoms, projected on orthogonalised (Löwdin) atomic orbitals, in second variation, and positive where parallel to the atom's spin.", "The dipolar part is summed over the spin density of the run without spin–orbit coupling. It leaves out each atom's field on itself, taking an atom to be all the points that lie nearest to it. With touching spheres as the atoms, it would be −0.031 meV per magnetic atom, in place of −0.030.", "In its projected form, r²SCAN sees the spin density only along the direction that is being tested, so a tilt of the spins away from that direction has no exchange field.", "The finest k-mesh has 6,075 points. The directions' energies are summed on it by tetrahedra, which have no smearing but converge more slowly with the k-mesh. The density, the spin and orbital moments and the elements' shares have a Gaussian smearing of 0.1 eV. The PAW data and the cutoff, of 528 eV, are the defaults of the DFT code.", "The remaining notes are on the crystal's structure and ground state.", "The magnetic order is undecided, since the lowest states are too close to rank with confidence."]}, "run_times": {"this_property": ["r²SCAN single point (11 atoms, 225 k-points, spin-polarised): 38 s on 8 vCPUs (Intel Xeon).", "NumPy and SciPy, dipolar sum over the spin density: 8 s on 8 vCPUs (Intel Xeon).", "r²SCAN single point with force-theorem magnetic anisotropy, continued from the converged state, 2 runs (11 atoms, 225 k-points, spin-polarised): 9.7 min (1,800-point k-mesh for the non-self-consistent bands) and 30 min (6,075-point k-mesh for the non-self-consistent bands) on 8 vCPUs (Intel Xeon).", "Together these used 5.4 vCPU-hours."]}}